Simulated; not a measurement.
{"material": "VSn₂ on β-Ga₂O₃(100)", "family": "contacts to zinc oxide and gallium oxide", "design": {"semiconductor": "beta-Ga2O3", "face": "(100)", "contact": "VSn2"}, "name": "VSn₂ on β-Ga₂O₃(100)", "semiconductor": "beta-Ga2O3", "semiconductor_face": "(100)", "contact": "VSn2", "contact_structure": "relaxed from COD 1528218", "contact_space_group": "Fddd", "spin": "none, so any magnetic order is left out", "terminating_element": null, "segregated_element": null, "method": "Periodic cells of alternating semiconductor and contact, each with two interfaces and its own orientation of the contact, which takes the strain. The learned potential PET-MAD chose each cell's endings and arrangement. The DFT code then relaxed all but the semiconductor's middle in r²SCAN (PAW, 480 eV). A barrier joins r²SCAN's Fermi level to the bulk's HSE06 band edges through the electrostatic potential in that middle. It and the interface energy are means of the cell's two interfaces. The interface energy is against the bulk semiconductor and the strained contact, whose strain energy is the learned potential's, at the chemical potentials given, which are in the middle of any range that is left free, and against the pure element for any added atoms. That with no reservoir has each cell at the potentials that favour it least, of those that the two crystals allow. A relaxation has settled once its forces are under 0.12 eV/Å and the next step promises under 0.03 eV, or once they are under 0.35 eV/Å and two steps have gained under 0.03 eV.", "check_against_measurements": {"summary": "This method failed its comparison with measurements on such contacts. Against published electron barriers of 28 contacts on ZnO and β-Ga₂O₃, it was 0.57 eV off (root mean square), and 0.28 eV too low on average. The difference between two contacts was 0.75 eV off, which is worse than the 0.25 eV of predicting none, as it makes barriers vary with the metal far more than measured ones do. Compounds and interface energies are unchecked. That comparison came before the search was made to favour stoichiometric faces, and a rerun of most of its cases was still worse than predicting none. The calculated gaps of ZnO and β-Ga₂O₃ are only 2.50 and 4.19 eV, against a measured 3.35 (as quoted in Allen's thesis, University of Canterbury, 2008) and 4.88 (as quoted by Mock et al., Physical Review B 96, 245205, 2017), so hole barriers are probably too low. So these values are this method's, and aren't known to be a real contact's.", "properties": {}}, "notes": ["every interface is clean and at 0 K; the search lets the outer 3 to 4 Å of each crystal mix, which for a reactive metal can take up most or all of the contact, as that may be only 11 Å thick", "the search is short and can miss the lowest arrangement, and the barriers have no image lowering or band bending", "the k-mesh is shifted to leave out the zone's centre, so states at a band's very edge aren't sampled; a negative barrier means that the Fermi level lies in the band, and its size is rough", "in choosing the cells, any more or less O than a stoichiometric face has was priced at whichever end of the semiconductor's range of chemical potentials favours it least"], "caution": "Some of these results are doubtful; see the notes after them.", "electron_barrier_eV": 1.15, "hole_barrier_eV": 3.04, "hse06_band_gap_eV": 4.19, "interface_energy_J_per_m2": 1.18, "interface_energy_with_no_reservoir_J_per_m2": 1.22, "values_are": "means over the cells", "cells_without_a_result": 0, "barrier_standard_error_eV": 0.19, "barrier_standard_error_is": "from the 0.27 eV by which such a contact's cells usually scatter", "chemical_potentials_against_the_elements_eV": {"Ga": -2.61, "O": -1.74, "V": -0.15, "Sn": -0.08}, "cells": [{"contact_face": "(001)", "contact_strains_percent": [5.5, -3.2], "area_angstrom2": 52.9, "formula": "Ga48O72Sn28V12", "electron_barrier_eV": 1.1, "hole_barrier_eV": 3.08, "interface_energy_J_per_m2": 1.16, "k_mesh": [6, 4, 1], "largest_force_eV_per_angstrom": 0.066, "relaxation_settled": true, "thickest_mixed_layer_angstrom": 0.0, "contact_atoms": 40, "contact_atoms_over_3.6_angstrom_from_the_semiconductors": 36, "structure_from_the_learned_potential": {"lattice_angstrom": [[0.0, 5.808, 0.0], [-9.115, 0.0, 0.0], [0.775, 2.763, 42.714]], "species": ["Sn", "Sn", "V", "V", "V", "V", "Sn", "Sn", "Sn", "Sn", "Sn", "Sn", "O", "O", "O", "O", "O", "O", "Ga", "Ga", "Ga", "Ga", "Ga", "Ga", "O", "O", "O", "O", "O", "O", "Ga", "Ga", "Ga", "Ga", "Ga", "Ga", "O", "O", "O", "O", "O", "O", "O", "O", "O", "O", "O", "O", "Ga", "Ga", "Ga", "Ga", "Ga", "Ga", "O", "O", "O", "O", "O", "O", "Ga", "Ga", "Ga", "Ga", "Ga", "Ga", "O", "O", "O", "O", "O", "O", "O", "O", "O", "O", "O", "O", "Ga", "Ga", "Ga", "Ga", "Ga", "Ga", "O", "O", "O", "O", "O", "O", "Ga", "Ga", "Ga", "Ga", "Ga", "Ga", "O", "O", "O", "O", "O", "O", "O", "O", "O", "O", "O", "O", "Ga", "Ga", "Ga", "Ga", "Ga", "Ga", "O", "O", "O", "O", "O", "O", "Ga", "Ga", "Ga", "Ga", "Ga", "Ga", "O", "O", "O", "O", "O", "O", "Sn", "Sn", "Sn", "Sn", "Sn", "Sn", "V", "V", "V", "V", "Sn", "Sn", "Sn", "Sn", "Sn", "Sn", "Sn", "Sn", "V", "V", "V", "V", "Sn", "Sn", "Sn", "Sn", "Sn", "Sn"], "cartesian_positions_angstrom": [[-5.353, 1.321, -17.448], [-0.794, 4.226, -17.448], [-3.074, 5.682, -16.773], [-7.63, 2.779, -16.76], [-5.355, 4.228, -16.666], [-0.805, 1.314, -16.664], [-7.633, 5.681, -16.016], [-3.078, 2.776, -16.016], [-4.654, -0.064, -14.378], [-1.516, 5.642, -14.364], [-0.091, 2.816, -14.366], [-6.077, 2.77, -14.344], [-7.597, 1.682, -11.002], [-1.524, 1.682, -11.003], [-4.548, 1.69, -10.989], [-7.596, 4.208, -10.985], [-4.552, 4.215, -10.985], [-1.527, 4.207, -10.964], [-6.076, 2.944, -10.721], [-0.001, 2.944, -10.718], [-3.039, 2.948, -10.695], [-7.595, 0.046, -10.086], [-4.556, 0.05, -10.077], [-1.519, 0.05, -10.075], [-6.077, 0.06, -9.034], [-9.112, 0.061, -9.032], [-3.038, 0.062, -9.026], [-6.075, 2.917, -8.829], [-9.115, 2.914, -8.826], [-3.038, 2.916, -8.813], [-7.595, 2.948, -7.799], [-4.561, 2.949, -7.791], [-1.515, 2.95, -7.79], [-6.078, 5.766, -7.063], [-9.113, 5.767, -7.062], [-3.039, 5.766, -7.06], [-7.595, 4.566, -6.965], [-4.558, 4.568, -6.961], [-1.517, 4.569, -6.96], [-7.595, 1.346, -6.875], [-4.559, 1.345, -6.872], [-1.517, 1.345, -6.872], [-3.038, 0.158, -5.05], [0.002, 0.159, -5.05], [-6.077, 0.158, -5.05], [-3.038, 2.77, -4.931], [0.0, 2.77, -4.931], [-6.076, 2.77, -4.931], [-1.519, 1.561, -4.864], [-7.596, 1.561, -4.864], [-4.557, 1.561, -4.864], [-3.038, 4.38, -4.054], [0.0, 4.38, -4.054], [-6.076, 4.38, -4.054], [-1.519, 4.423, -3.02], [-7.596, 4.423, -3.02], [-4.557, 4.423, -3.02], [-1.519, 1.426, -2.931], [-7.596, 1.426, -2.931], [-4.557, 1.426, -2.931], [0.0, 1.469, -1.897], [-6.076, 1.469, -1.897], [-3.038, 1.469, -1.897], [-1.519, 4.288, -1.087], [-7.596, 4.288, -1.087], [-4.557, 4.288, -1.087], [0.0, 3.079, -1.02], [-6.076, 3.079, -1.02], [-3.038, 3.079, -1.02], [0.0, 5.69, -0.913], [-6.076, 5.69, -0.913], [-3.038, 5.69, -0.913], [-1.519, 4.504, 0.913], [-7.596, 4.504, 0.913], [-4.557, 4.504, 0.913], [-1.519, 1.308, 1.02], [-7.596, 1.308, 1.02], [-4.557, 1.308, 1.02], [0.0, 0.099, 1.087], [-6.076, 0.099, 1.087], [-3.038, 0.099, 1.087], [-1.519, 2.918, 1.897], [-7.596, 2.918, 1.897], [-4.557, 2.918, 1.897], [0.0, 2.961, 2.931], [-6.076, 2.961, 2.931], [-3.038, 2.961, 2.931], [0.0, 5.772, 3.02], [-6.076, 5.772, 3.02], [-3.038, 5.772, 3.02], [-7.596, 0.006, 4.054], [-4.557, 0.006, 4.054], [-1.519, 0.006, 4.054], [0.0, 2.826, 4.864], [-6.076, 2.826, 4.864], [-3.038, 2.826, 4.864], [-7.596, 1.616, 4.931], [-4.557, 1.616, 4.931], [-1.519, 1.616, 4.931], [-7.597, 4.228, 5.052], [-4.558, 4.228, 5.052], [-1.518, 4.228, 5.052], [-3.036, 3.043, 6.873], [-6.078, 3.042, 6.873], [0.001, 3.041, 6.876], [-3.038, 5.626, 6.965], [-6.08, 5.626, 6.964], [-0.0, 5.628, 6.969], [-4.559, 4.43, 7.06], [-1.519, 4.429, 7.062], [-7.598, 4.428, 7.063], [-3.033, 1.44, 7.791], [-6.078, 1.439, 7.792], [-9.112, 1.439, 7.8], [-4.556, 1.471, 8.815], [-1.518, 1.47, 8.826], [-7.593, 1.473, 8.829], [-4.56, 4.324, 9.029], [-1.519, 4.323, 9.033], [-7.598, 4.323, 9.035], [-3.04, 4.342, 10.077], [-6.077, 4.343, 10.081], [-0.001, 4.337, 10.086], [-4.557, 1.448, 10.698], [-1.52, 1.444, 10.717], [-7.596, 1.443, 10.721], [-6.067, 0.185, 10.969], [-3.042, 0.178, 10.98], [-9.115, 0.176, 10.98], [-3.046, 2.702, 10.989], [-6.074, 2.708, 11.008], [-0.002, 2.702, 11.006], [-7.578, 1.174, 14.342], [-1.594, 1.223, 14.364], [-3.013, 4.054, 14.363], [-6.15, 4.158, 14.377], [-4.577, 1.184, 16.004], [-0.02, 4.089, 16.004], [-6.856, 2.637, 16.667], [-2.307, 5.532, 16.671], [-0.016, 1.185, 16.762], [-4.574, 4.09, 16.778], [-2.295, 2.636, 17.442], [-6.853, 5.539, 17.44], [-3.834, 5.536, 19.051], [-8.389, 2.632, 19.046], [-0.762, 5.546, 19.045], [-5.32, 2.642, 19.049], [-2.294, 2.633, 20.602], [-6.851, 5.537, 20.604], [-0.022, 4.093, 21.295], [-4.581, 1.189, 21.297], [-2.297, 5.541, 21.418], [-6.856, 2.638, 21.42], [-4.573, 4.088, 22.119], [-0.016, 1.184, 22.116], [-1.554, 4.082, 23.663], [-6.111, 1.179, 23.667], [-7.601, 4.094, 23.669], [-3.042, 1.19, 23.665]]}, "structure_relaxed_in_r2scan": {"lattice_angstrom": [[0.0, 5.808, 0.0], [-9.115, 0.0, 0.0], [0.779, 2.752, 42.556]], "species": ["Sn", "Sn", "V", "V", "V", "V", "Sn", "Sn", "Sn", "Sn", "Sn", "Sn", "O", "O", "O", "O", "O", "O", "Ga", "Ga", "Ga", "Ga", "Ga", "Ga", "O", "O", "O", "O", "O", "O", "Ga", "Ga", "Ga", "Ga", "Ga", "Ga", "O", "O", "O", "O", "O", "O", "O", "O", "O", "O", "O", "O", "Ga", "Ga", "Ga", "Ga", "Ga", "Ga", "O", "O", "O", "O", "O", "O", "Ga", "Ga", "Ga", "Ga", "Ga", "Ga", "O", "O", "O", "O", "O", "O", "O", "O", "O", "O", "O", "O", "Ga", "Ga", "Ga", "Ga", "Ga", "Ga", "O", "O", "O", "O", "O", "O", "Ga", "Ga", "Ga", "Ga", "Ga", "Ga", "O", "O", "O", "O", "O", "O", "O", "O", "O", "O", "O", "O", "Ga", "Ga", "Ga", "Ga", "Ga", "Ga", "O", "O", "O", "O", "O", "O", "Ga", "Ga", "Ga", "Ga", "Ga", "Ga", "O", "O", "O", "O", "O", "O", "Sn", "Sn", "Sn", "Sn", "Sn", "Sn", "V", "V", "V", "V", "Sn", "Sn", "Sn", "Sn", "Sn", "Sn", "Sn", "Sn", "V", "V", "V", "V", "Sn", "Sn", "Sn", "Sn", "Sn", "Sn"], "cartesian_positions_angstrom": [[-5.354, 1.359, -17.343], [-0.795, 4.247, -17.32], [-3.072, 5.708, -16.731], [-7.63, 2.804, -16.663], [-5.353, 4.248, -16.54], [-0.802, 1.348, -16.536], [-7.63, 5.708, -15.838], [-3.08, 2.8, -15.83], [-4.62, -0.026, -14.29], [-1.554, 5.66, -14.275], [-0.084, 2.821, -14.235], [-6.08, 2.819, -14.212], [-7.598, 1.674, -10.972], [-1.531, 1.678, -10.973], [-4.547, 1.682, -10.966], [-7.596, 4.201, -10.958], [-4.546, 4.202, -10.96], [-1.528, 4.195, -10.942], [-6.076, 2.935, -10.744], [-0.0, 2.936, -10.737], [-3.039, 2.937, -10.694], [-7.596, 0.038, -10.077], [-4.555, 0.04, -10.078], [-1.522, 0.04, -10.076], [-6.075, 0.054, -9.018], [-9.117, 0.054, -9.017], [-3.039, 0.054, -9.012], [-6.075, 2.915, -8.835], [-9.118, 2.912, -8.831], [-3.038, 2.914, -8.805], [-7.595, 2.946, -7.816], [-4.566, 2.947, -7.799], [-1.513, 2.948, -7.796], [-6.078, 5.764, -7.062], [-9.114, 5.764, -7.062], [-3.039, 5.762, -7.06], [-7.596, 4.562, -6.962], [-4.56, 4.564, -6.953], [-1.518, 4.565, -6.952], [-7.595, 1.344, -6.871], [-4.56, 1.342, -6.866], [-1.518, 1.342, -6.865], [-3.038, 0.164, -5.037], [0.003, 0.164, -5.036], [-6.079, 0.164, -5.036], [-3.038, 2.77, -4.931], [0.0, 2.77, -4.931], [-6.076, 2.77, -4.931], [-1.519, 1.561, -4.864], [-7.596, 1.561, -4.864], [-4.557, 1.561, -4.864], [-3.038, 4.38, -4.054], [0.0, 4.38, -4.054], [-6.076, 4.38, -4.054], [-1.519, 4.423, -3.02], [-7.596, 4.423, -3.02], [-4.557, 4.423, -3.02], [-1.519, 1.426, -2.931], [-7.596, 1.426, -2.931], [-4.557, 1.426, -2.931], [0.0, 1.469, -1.897], [-6.076, 1.469, -1.897], [-3.038, 1.469, -1.897], [-1.519, 4.288, -1.087], [-7.596, 4.288, -1.087], [-4.557, 4.288, -1.087], [0.0, 3.079, -1.02], [-6.076, 3.079, -1.02], [-3.038, 3.079, -1.02], [0.0, 5.69, -0.913], [-6.076, 5.69, -0.913], [-3.038, 5.69, -0.913], [-1.519, 4.504, 0.913], [-7.596, 4.504, 0.913], [-4.557, 4.504, 0.913], [-1.519, 1.308, 1.02], [-7.596, 1.308, 1.02], [-4.557, 1.308, 1.02], [0.0, 0.099, 1.087], [-6.076, 0.099, 1.087], [-3.038, 0.099, 1.087], [-1.519, 2.918, 1.897], [-7.596, 2.918, 1.897], [-4.557, 2.918, 1.897], [0.0, 2.961, 2.931], [-6.076, 2.961, 2.931], [-3.038, 2.961, 2.931], [0.0, 5.772, 3.02], [-6.076, 5.772, 3.02], [-3.038, 5.772, 3.02], [-7.596, 0.006, 4.054], [-4.557, 0.006, 4.054], [-1.519, 0.006, 4.054], [0.0, 2.826, 4.864], [-6.076, 2.826, 4.864], [-3.038, 2.826, 4.864], [-7.596, 1.616, 4.931], [-4.557, 1.616, 4.931], [-1.519, 1.616, 4.931], [-7.598, 4.222, 5.037], [-4.558, 4.222, 5.038], [-1.516, 4.222, 5.037], [-3.037, 3.042, 6.866], [-6.08, 3.041, 6.866], [-0.0, 3.038, 6.872], [-3.037, 5.626, 6.954], [-6.08, 5.626, 6.955], [0.0, 5.628, 6.963], [-4.558, 4.429, 7.062], [-1.518, 4.427, 7.064], [-7.597, 4.426, 7.064], [-3.032, 1.436, 7.798], [-6.085, 1.436, 7.8], [-9.114, 1.436, 7.817], [-4.558, 1.468, 8.806], [-1.522, 1.467, 8.832], [-7.594, 1.469, 8.837], [-4.558, 4.326, 9.014], [-1.521, 4.324, 9.019], [-7.594, 4.323, 9.021], [-3.041, 4.338, 10.078], [-6.074, 4.338, 10.08], [-0.001, 4.335, 10.08], [-4.558, 1.441, 10.695], [-1.52, 1.44, 10.738], [-7.596, 1.439, 10.746], [-6.066, 0.182, 10.948], [-3.05, 0.177, 10.957], [-9.118, 0.174, 10.953], [-3.047, 2.695, 10.966], [-6.066, 2.701, 10.982], [-0.001, 2.7, 10.981], [-7.583, 1.218, 14.254], [-1.588, 1.22, 14.284], [-3.06, 4.066, 14.32], [-6.126, 4.187, 14.339], [-4.576, 1.202, 15.878], [-0.023, 4.101, 15.886], [-6.857, 2.643, 16.585], [-2.305, 5.552, 16.587], [-0.013, 1.202, 16.71], [-4.574, 4.107, 16.779], [-2.296, 2.643, 17.387], [-6.856, 5.563, 17.369], [-3.836, 5.557, 18.987], [-8.399, 2.649, 18.967], [-0.75, 5.56, 18.961], [-5.319, 2.64, 18.982], [-2.304, 2.653, 20.51], [-6.85, 5.546, 20.534], [-0.019, 4.109, 21.202], [-4.586, 1.197, 21.22], [-2.285, 5.552, 21.385], [-6.853, 2.639, 21.403], [-4.569, 4.096, 22.098], [-0.023, 1.202, 22.074], [-1.553, 4.108, 23.62], [-6.122, 1.19, 23.642], [-7.588, 4.1, 23.64], [-3.036, 1.191, 23.621]]}}, {"contact_face": "(001)", "contact_strains_percent": [6.5, -4.2], "area_angstrom2": 52.9, "formula": "Ga48O72Sn28V12", "electron_barrier_eV": 1.19, "hole_barrier_eV": 2.99, "interface_energy_J_per_m2": 1.19, "k_mesh": [6, 4, 1], "largest_force_eV_per_angstrom": 0.06, "relaxation_settled": true, "thickest_mixed_layer_angstrom": 0.0, "contact_atoms": 40, "contact_atoms_over_3.6_angstrom_from_the_semiconductors": 36, "structure_from_the_learned_potential": {"lattice_angstrom": [[0.0, 5.808, 0.0], [-9.115, 0.0, 0.0], [1.491, 1.053, 42.626]], "species": ["Sn", "Sn", "V", "V", "V", "V", "Sn", "Sn", "Sn", "Sn", "Sn", "Sn", "O", "O", "O", "O", "O", "O", "Ga", "Ga", "Ga", "Ga", "Ga", "Ga", "O", "O", "O", "O", "O", "O", "Ga", "Ga", "Ga", "Ga", "Ga", "Ga", "O", "O", "O", "O", "O", "O", "O", "O", "O", "O", "O", "O", "Ga", "Ga", "Ga", "Ga", "Ga", "Ga", "O", "O", "O", "O", "O", "O", "Ga", "Ga", "Ga", "Ga", "Ga", "Ga", "O", "O", "O", "O", "O", "O", "O", "O", "O", "O", "O", "O", "Ga", "Ga", "Ga", "Ga", "Ga", "Ga", "O", "O", "O", "O", "O", "O", "Ga", "Ga", "Ga", "Ga", "Ga", "Ga", "O", "O", "O", "O", "O", "O", "O", "O", "O", "O", "O", "O", "Ga", "Ga", "Ga", "Ga", "Ga", "Ga", "O", "O", "O", "O", "O", "O", "Ga", "Ga", "Ga", "Ga", "Ga", "Ga", "O", "O", "O", "O", "O", "O", "Sn", "Sn", "Sn", "Sn", "Sn", "Sn", "V", "V", "V", "V", "Sn", "Sn", "Sn", "Sn", "Sn", "Sn", "Sn", "Sn", "V", "V", "V", "V", "Sn", "Sn", "Sn", "Sn", "Sn", "Sn"], "cartesian_positions_angstrom": [[-2.277, 1.604, -17.396], [-6.836, 4.512, -17.394], [-6.843, 1.602, -16.683], [-2.281, 4.512, -16.685], [-9.112, 0.161, -16.649], [-4.556, 3.065, -16.655], [-4.558, 0.159, -15.949], [-9.117, 3.062, -15.949], [-1.606, 0.218, -14.33], [-7.512, 5.928, -14.314], [-6.137, 3.074, -14.313], [-2.987, 3.071, -14.307], [-4.558, 1.683, -11.006], [-7.604, 1.674, -11.007], [-1.51, 1.681, -10.989], [-4.558, 4.208, -10.983], [-1.512, 4.208, -10.979], [-7.607, 4.202, -10.965], [-3.038, 2.942, -10.721], [-6.08, 2.943, -10.723], [-9.116, 2.937, -10.695], [-4.557, 0.047, -10.087], [-1.518, 0.043, -10.073], [-7.597, 0.043, -10.074], [-3.041, 0.06, -9.033], [-6.074, 0.06, -9.034], [0.0, 0.06, -9.024], [-3.037, 2.914, -8.829], [-6.078, 2.911, -8.83], [-9.115, 2.912, -8.813], [-4.558, 2.947, -7.801], [-7.591, 2.948, -7.791], [-1.523, 2.947, -7.79], [-3.04, 5.765, -7.062], [-6.075, 5.766, -7.062], [-0.0, 5.764, -7.058], [-4.558, 4.565, -6.965], [-1.521, 4.567, -6.961], [-7.593, 4.567, -6.961], [-4.557, 1.345, -6.875], [-7.593, 1.344, -6.872], [-1.522, 1.343, -6.872], [-3.039, 0.158, -5.05], [0.0, 0.158, -5.05], [-6.074, 0.158, -5.05], [-3.038, 2.77, -4.931], [0.0, 2.77, -4.931], [-6.076, 2.77, -4.931], [-1.519, 1.561, -4.864], [-7.596, 1.561, -4.864], [-4.557, 1.561, -4.864], [-3.038, 4.38, -4.054], [0.0, 4.38, -4.054], [-6.076, 4.38, -4.054], [-1.519, 4.423, -3.02], [-7.596, 4.423, -3.02], [-4.557, 4.423, -3.02], [-1.519, 1.426, -2.931], [-7.596, 1.426, -2.931], [-4.557, 1.426, -2.931], [0.0, 1.469, -1.897], [-6.076, 1.469, -1.897], [-3.038, 1.469, -1.897], [-1.519, 4.288, -1.087], [-7.596, 4.288, -1.087], [-4.557, 4.288, -1.087], [0.0, 3.079, -1.02], [-6.076, 3.079, -1.02], [-3.038, 3.079, -1.02], [0.0, 5.69, -0.913], [-6.076, 5.69, -0.913], [-3.038, 5.69, -0.913], [-1.519, 4.504, 0.913], [-7.596, 4.504, 0.913], [-4.557, 4.504, 0.913], [-1.519, 1.308, 1.02], [-7.596, 1.308, 1.02], [-4.557, 1.308, 1.02], [0.0, 0.099, 1.087], [-6.076, 0.099, 1.087], [-3.038, 0.099, 1.087], [-1.519, 2.918, 1.897], [-7.596, 2.918, 1.897], [-4.557, 2.918, 1.897], [0.0, 2.961, 2.931], [-6.076, 2.961, 2.931], [-3.038, 2.961, 2.931], [0.0, 5.772, 3.02], [-6.076, 5.772, 3.02], [-3.038, 5.772, 3.02], [-7.596, 0.006, 4.054], [-4.557, 0.006, 4.054], [-1.519, 0.006, 4.054], [0.0, 2.826, 4.864], [-6.076, 2.826, 4.864], [-3.038, 2.826, 4.864], [-7.596, 1.616, 4.931], [-4.557, 1.616, 4.931], [-1.519, 1.616, 4.931], [-7.596, 4.228, 5.052], [-4.556, 4.229, 5.052], [-1.52, 4.228, 5.052], [-6.075, 3.044, 6.873], [-0.002, 3.043, 6.873], [-3.038, 3.042, 6.876], [-0.004, 5.627, 6.964], [-6.076, 5.627, 6.964], [-3.039, 5.628, 6.969], [-7.598, 4.43, 7.059], [-1.522, 4.428, 7.063], [-4.558, 4.43, 7.062], [-6.072, 1.44, 7.79], [-0.002, 1.439, 7.792], [-3.036, 1.44, 7.801], [-7.594, 1.472, 8.814], [-4.557, 1.471, 8.826], [-1.516, 1.473, 8.83], [-7.598, 4.324, 9.027], [-4.556, 4.324, 9.033], [-1.522, 4.324, 9.035], [-6.078, 4.344, 10.076], [-9.115, 4.344, 10.079], [-3.04, 4.338, 10.088], [-7.596, 1.449, 10.697], [-4.559, 1.445, 10.717], [-1.519, 1.444, 10.723], [-9.105, 0.184, 10.969], [-6.082, 0.18, 10.977], [-3.039, 0.177, 10.982], [-6.086, 2.704, 10.989], [-9.111, 2.71, 11.007], [-3.04, 2.703, 11.007], [-1.497, 1.225, 14.322], [-4.651, 1.231, 14.344], [-6.022, 4.087, 14.344], [-0.114, 4.184, 14.356], [-7.621, 1.21, 15.964], [-3.065, 4.115, 15.963], [-3.062, 1.21, 16.682], [-7.62, 4.115, 16.681], [-0.784, 2.665, 16.713], [-5.347, 5.564, 16.717], [-5.341, 2.664, 17.414], [-0.782, 5.565, 17.411], [-6.898, 5.554, 19.022], [-2.337, 2.652, 19.021], [-8.344, 2.681, 19.023], [-3.789, 5.583, 19.024], [-0.784, 5.568, 20.61], [-5.342, 2.665, 20.609], [-7.621, 1.212, 21.27], [-3.063, 4.114, 21.27], [-7.622, 4.118, 21.384], [-3.064, 1.214, 21.383], [-0.784, 2.664, 22.049], [-5.341, 5.569, 22.048], [-8.347, 5.584, 23.63], [-3.793, 2.678, 23.63], [-6.9, 2.647, 23.629], [-2.34, 5.554, 23.629]]}, "structure_relaxed_in_r2scan": {"lattice_angstrom": [[0.0, 5.808, 0.0], [-9.115, 0.0, 0.0], [1.494, 1.065, 42.508]], "species": ["Sn", "Sn", "V", "V", "V", "V", "Sn", "Sn", "Sn", "Sn", "Sn", "Sn", "O", "O", "O", "O", "O", "O", "Ga", "Ga", "Ga", "Ga", "Ga", "Ga", "O", "O", "O", "O", "O", "O", "Ga", "Ga", "Ga", "Ga", "Ga", "Ga", "O", "O", "O", "O", "O", "O", "O", "O", "O", "O", "O", "O", "Ga", "Ga", "Ga", "Ga", "Ga", "Ga", "O", "O", "O", "O", "O", "O", "Ga", "Ga", "Ga", "Ga", "Ga", "Ga", "O", "O", "O", "O", "O", "O", "O", "O", "O", "O", "O", "O", "Ga", "Ga", "Ga", "Ga", "Ga", "Ga", "O", "O", "O", "O", "O", "O", "Ga", "Ga", "Ga", "Ga", "Ga", "Ga", "O", "O", "O", "O", "O", "O", "O", "O", "O", "O", "O", "O", "Ga", "Ga", "Ga", "Ga", "Ga", "Ga", "O", "O", "O", "O", "O", "O", "Ga", "Ga", "Ga", "Ga", "Ga", "Ga", "O", "O", "O", "O", "O", "O", "Sn", "Sn", "Sn", "Sn", "Sn", "Sn", "V", "V", "V", "V", "Sn", "Sn", "Sn", "Sn", "Sn", "Sn", "Sn", "Sn", "V", "V", "V", "V", "Sn", "Sn", "Sn", "Sn", "Sn", "Sn"], "cartesian_positions_angstrom": [[-2.275, 1.606, -17.325], [-6.83, 4.504, -17.325], [-6.836, 1.605, -16.611], [-2.283, 4.496, -16.612], [-9.105, 0.156, -16.61], [-4.548, 3.06, -16.595], [-4.553, 0.152, -15.83], [-9.112, 3.055, -15.83], [-1.588, 0.204, -14.299], [-7.507, 5.885, -14.301], [-6.102, 2.999, -14.218], [-2.994, 3.092, -14.223], [-4.556, 1.681, -10.979], [-7.61, 1.681, -10.972], [-1.508, 1.688, -10.961], [-4.557, 4.208, -10.955], [-1.505, 4.207, -10.948], [-7.607, 4.201, -10.942], [-3.037, 2.944, -10.741], [-6.078, 2.941, -10.745], [-9.115, 2.943, -10.688], [-4.558, 0.047, -10.08], [-1.517, 0.047, -10.072], [-7.599, 0.044, -10.073], [-3.038, 0.059, -9.016], [-6.077, 0.06, -9.017], [0.0, 0.059, -9.008], [-3.036, 2.919, -8.833], [-6.08, 2.915, -8.835], [-9.116, 2.917, -8.8], [-4.559, 2.949, -7.818], [-7.588, 2.95, -7.797], [-1.528, 2.95, -7.796], [-3.042, 5.766, -7.062], [-6.075, 5.767, -7.062], [-0.001, 5.763, -7.058], [-4.559, 4.564, -6.962], [-1.523, 4.567, -6.95], [-7.593, 4.567, -6.952], [-4.558, 1.348, -6.871], [-7.593, 1.344, -6.864], [-1.523, 1.344, -6.864], [-3.041, 0.165, -5.036], [-0.0, 0.164, -5.036], [-6.074, 0.165, -5.035], [-3.038, 2.77, -4.931], [0.0, 2.77, -4.931], [-6.076, 2.77, -4.931], [-1.519, 1.561, -4.864], [-7.596, 1.561, -4.864], [-4.557, 1.561, -4.864], [-3.038, 4.38, -4.054], [0.0, 4.38, -4.054], [-6.076, 4.38, -4.054], [-1.519, 4.423, -3.02], [-7.596, 4.423, -3.02], [-4.557, 4.423, -3.02], [-1.519, 1.426, -2.931], [-7.596, 1.426, -2.931], [-4.557, 1.426, -2.931], [0.0, 1.469, -1.897], [-6.076, 1.469, -1.897], [-3.038, 1.469, -1.897], [-1.519, 4.288, -1.087], [-7.596, 4.288, -1.087], [-4.557, 4.288, -1.087], [0.0, 3.079, -1.02], [-6.076, 3.079, -1.02], [-3.038, 3.079, -1.02], [0.0, 5.69, -0.913], [-6.076, 5.69, -0.913], [-3.038, 5.69, -0.913], [-1.519, 4.504, 0.913], [-7.596, 4.504, 0.913], [-4.557, 4.504, 0.913], [-1.519, 1.308, 1.02], [-7.596, 1.308, 1.02], [-4.557, 1.308, 1.02], [0.0, 0.099, 1.087], [-6.076, 0.099, 1.087], [-3.038, 0.099, 1.087], [-1.519, 2.918, 1.897], [-7.596, 2.918, 1.897], [-4.557, 2.918, 1.897], [0.0, 2.961, 2.931], [-6.076, 2.961, 2.931], [-3.038, 2.961, 2.931], [0.0, 5.772, 3.02], [-6.076, 5.772, 3.02], [-3.038, 5.772, 3.02], [-7.596, 0.006, 4.054], [-4.557, 0.006, 4.054], [-1.519, 0.006, 4.054], [0.0, 2.826, 4.864], [-6.076, 2.826, 4.864], [-3.038, 2.826, 4.864], [-7.596, 1.616, 4.931], [-4.557, 1.616, 4.931], [-1.519, 1.616, 4.931], [-7.596, 4.222, 5.036], [-4.555, 4.222, 5.036], [-1.521, 4.222, 5.036], [-6.074, 3.042, 6.865], [-0.004, 3.041, 6.866], [-3.039, 3.038, 6.872], [-0.004, 5.627, 6.955], [-6.075, 5.627, 6.952], [-3.038, 5.63, 6.963], [-7.597, 4.43, 7.06], [-1.522, 4.427, 7.063], [-4.556, 4.428, 7.063], [-6.071, 1.436, 7.796], [-0.01, 1.436, 7.801], [-3.037, 1.436, 7.819], [-7.596, 1.47, 8.804], [-4.561, 1.468, 8.831], [-1.518, 1.471, 8.84], [-7.597, 4.328, 9.01], [-4.558, 4.326, 9.018], [-1.52, 4.326, 9.02], [-6.079, 4.34, 10.074], [-9.113, 4.342, 10.076], [-3.04, 4.338, 10.082], [-7.596, 1.444, 10.693], [-4.56, 1.442, 10.736], [-1.519, 1.444, 10.75], [-9.104, 0.185, 10.946], [-6.089, 0.18, 10.949], [-3.042, 0.177, 10.956], [-6.086, 2.698, 10.964], [-9.101, 2.705, 10.976], [-3.043, 2.703, 10.982], [-1.527, 1.29, 14.252], [-4.639, 1.202, 14.294], [-6.044, 4.098, 14.332], [-0.121, 4.218, 14.363], [-7.62, 1.217, 15.883], [-3.064, 4.123, 15.884], [-3.058, 1.216, 16.647], [-7.617, 4.122, 16.662], [-0.785, 2.661, 16.66], [-5.339, 5.576, 16.668], [-5.338, 2.667, 17.376], [-0.783, 5.578, 17.382], [-6.893, 5.558, 18.976], [-2.339, 2.652, 18.972], [-8.343, 2.684, 18.972], [-3.781, 5.589, 18.972], [-0.783, 5.569, 20.536], [-5.341, 2.667, 20.538], [-7.62, 1.214, 21.242], [-3.062, 4.117, 21.244], [-7.618, 4.119, 21.32], [-3.061, 1.217, 21.318], [-0.782, 2.666, 22.025], [-5.34, 5.572, 22.025], [-8.344, 5.587, 23.589], [-3.783, 2.684, 23.591], [-6.894, 2.654, 23.588], [-2.34, 5.556, 23.588]]}}], "notes_on_the_results": {"notes": ["the valence edge is the highest level on the k-mesh, without spin–orbit coupling, so the gap and the hole barrier may be a little over this method's converged values"]}, "run_times": ["structure search with the learned potential PET-MAD, 2 runs (160 atoms): 802 to 864 s each on 16 vCPUs (AMD EPYC).", "r²SCAN relaxation, 2 runs (160 atoms): 241 to 260 s each on 16 vCPUs (Intel Xeon).", "r²SCAN single point (160 atoms): 3,106 s on 16 vCPUs (AMD EPYC).", "r²SCAN single point (160 atoms): 728 s on 16 vCPUs (AMD EPYC)."]}